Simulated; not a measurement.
{"formula": "Mg3ZnS4", "space_group": "P-43m", "property": "point defect", "of": {"defect": "Mg vacancy"}, "method": {"name": "HSE06 supercell at one k-point, with the atoms held where r²SCAN left them after a search in PBEsol, and corrected for its size", "program": "VASP 6.6.1, with our DFT code for the band gap and the permittivities, and pydefect 0.10.1 for the correction", "known_error": "This sort of defect wasn't checked systematically, but donors' levels deeper than 0.1 eV were 0.3 eV from measured ones on average, and anion vacancies' 0.5 eV; it binds localised holes less deeply than our study in r²SCAN, by up to 2 eV in the widest gaps."}, "notes": ["The remaining notes are on the crystal's structure and ground state.", "The gap in r²SCAN is typically 20 to 30% too narrow, by our tests."], "caution": "Some of these results are doubtful; see the notes after them.", "structure": {"cell": {"a": 5.594}, "sites": [["Mg", "3c", 0, 0.5, 0.5], ["Zn", "1a", 0, 0, 0], ["S", "4e", 0.2437, 0.2437, 0.2437]], "relaxed_in": "r²SCAN", "starting_structure": "a calculated one from the Alexandria database"}, "values": {"stable_charges": null, "transition_levels": null}, "ground_state": {"method": "r²SCAN", "program": "our DFT code", "energy_above_hull_meV_per_atom": 35, "magnetic_order": "none"}, "notes_on_the_results": {"notes": ["Charges from +4 to −2 were calculated, in a supercell of 48 atoms whose images lie 9.7 Å apart. There, at one mean-value k-point, away from Γ, VASP relaxed 43 defect structures with PBEsol, and then, with r²SCAN, the best at each charge that the defect held. A relaxation stops, often at its first step in the second functional, once it is predicted to gain under 4 meV more in the first or 8 meV in the second, and that gain is counted. One that runs out of steps may have up to 50 meV left. The size correction (after Kumagai and Oba) uses a static permittivity of 6.8.", "VASP then ran HSE06 on seven of the defect's structures and on the perfect cell, with the atoms held. Those are the states that were stable in r²SCAN or might become so, and the hybrid hasn't tested any other charge. The valence-band top is the perfect cell's highest level, moved by r²SCAN's step from its k-point to the true top, and the gap of 4.1 eV is HSE06's by our DFT code.", "Its levels in HSE06 aren't settled, since not every run finished soundly.", "Counting from the valence-band top, the study from r²SCAN's energies, in the same gap, has (+3/+2) at 0.12 eV; (+2/0) unsettled at 1.09 eV; (0/−1) unsettled at 1.21 eV; (−1/−2) at 2.27 eV. That study's energy at a charge of −1 isn't plain r²SCAN's, whose self-interaction tends to spread a carrier. The trapped hole's energy is taken from its orbital, as calculated in the same structure without that carrier.", "These further numbers aren't settled. By HSE06's own states, at +4, +3, +2, 0, −1 and −2, (+4/+2) lies 0.11 eV above the valence-band top, (+2/0) lies 1.15 eV above the valence-band top, the metastable (−1/−2) lies 1.71 eV above the valence-band top and (0/−2) lies 1.84 eV above the valence-band top."]}, "run_times": {"this_property": ["Our DFT code, r²SCAN single point (8 atoms, 54 k-points): 2 s on 4 vCPUs (AMD EPYC 9R45).", "Our DFT code, HSE06 single point (8 atoms, 32 k-points): 11 s on 16 vCPUs (AMD EPYC).", "Our DFT code, r²SCAN single point with band energies (8 atoms, 108 k-points, bands at 4 k-points): 6 s on 4 vCPUs (AMD EPYC).", "Our DFT code, r²SCAN DFPT Γ-point phonons, permittivity and Born charges with their ground state (8 atoms, 54 k-points, further k-points of its own for the field's response): 38 s on 4 vCPUs (AMD EPYC).", "pydefect, finite-size charge corrections, 56 runs: 2 to 4 s each on 4 vCPUs (AMD EPYC), summing to 2.1 min.", "Its runs, timed or not, include those on the perfect crystal, and the semilocal search for the defect's structures."]}}